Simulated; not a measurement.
{"formula": "NaF", "space_group": "Fm-3m", "property": "effective masses", "method": {"name": "r²SCAN without spin–orbit coupling or phonons, as the bare bands' conductivity masses, averaged over each edge's carriers at 300 K", "program": "The DFT code and BoltzTraP2 26.3.1", "known_error": "We have no test on bands as narrow as its holes', whose masses depend strongly on the functional, and whose real carriers often hop as small polarons, while in our tests the electrons' masses of 12 semiconductors were 8% off HSE06's."}, "notes": ["The distance to the next band is the least at one k-point, among the states within 0.1 eV of the edge.", "Spin–orbit coupling splits a degenerate valence top, and in our tests on nine cubic crystals made the holes' density-of-states mass 1.8 times lighter.", "The remaining notes are on the crystal's structure and ground state.", "The gap of a halide in r²SCAN is typically 25 to 35% too narrow, by our tests."], "values": {"electron_mass_mₑ": 0.57, "electron_density_of_states_mass_mₑ": 0.57, "effective_density_of_conduction_states_at_300_K_per_cm3": 1.1e+19, "conduction_bottom_at": "Γ", "distance_to_the_next_conduction_band_eV": "over 5", "hole_mass_mₑ": 6.6, "hole_density_of_states_mass_mₑ": 13, "effective_density_of_valence_states_at_300_K_per_cm3": 1.1e+21, "valence_top_at": "Γ", "distance_to_the_next_valence_band_eV": 0.0}, "structure": {"cell": {"a": 4.594}, "sites": [["Na", "4a", 0, 0, 0], ["F", "4b", 0.5, 0.5, 0.5]], "relaxed_in": "r²SCAN", "starting_structure": "a measured one from the Crystallography Open Database"}, "ground_state": {"method": "r²SCAN", "program": "dft", "energy_above_hull_meV_per_atom": 0, "magnetic_order": "none"}, "notes_on_the_results": {"notes": ["Electrons, whose edge lies at Γ: 0.57 mₑ in all directions. Their density-of-states mass, with all bands and valleys, is 0.57 mₑ. At the edge's own wavevector, the next band lies 12.98 eV higher. Among the states within 0.1 eV of the edge, that vertical distance falls to about 12.40 eV.", "Three bands meet at the valence top."]}, "run_times": {"this_property": ["r²SCAN single point with band energies, 5 runs (2 atoms, 7×7×7 k-mesh): from 3 s (bands at 24 k-points) to 5 s (bands at 320 k-points) on 4 vCPUs (AMD EPYC), summing to 22 s.", "BoltzTraP2, band interpolation and Boltzmann transport (2 atoms, 4 bands, 169 irreducible k-points): 10 s on 4 vCPUs (AMD EPYC).", "Together these used 2.1 vCPU-minutes."]}}